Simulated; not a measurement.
{"formula": "LiSrIn", "space_group": "Imma", "property": "Bader charges", "method": {"name": "r²SCAN, with Bader's analysis of the density", "program": "our DFT code", "known_error": "In our tests on over 100 crystals, our DFT code's and VASP's mean charges of an element differed by 0.01 e in the median, and by about 0.3 e at most, in perchlorates, where our DFT code's match a calculation with all the electrons."}, "notes": ["A Bader charge is not an oxidation state: in a salt it's usually smaller, and in an alloy it also counts how the atoms share the space.", "Our own script averages the atoms' charges, and gives any maximum of the density on a bond between two like atoms of a non-metal or metalloid to those atoms.", "Electrons between the atoms, as in an electride, count as an atom's unless the density has a maximum there."], "caution": "The crystal's structure or ground state is in some doubt; see the notes after the results.", "values": {"mean_charges_e": {"Li": 0.84, "Sr": 1.21, "In": -2.05}, "mean_basin_volumes_Å3": {"Li": 4.5, "Sr": 24.1, "In": 56.9}}, "structure": {"cell": {"a": 6.117, "b": 6.489, "c": 8.614}, "sites": [["Li", "4c", 0.25, 0.25, 0.25], ["Sr", "4e", 0, 0.25, 0.6283], ["In", "4a", 0, 0, 0]], "relaxed_in": "r²SCAN", "starting_structure": "a calculated one from the Alexandria database"}, "ground_state": {"method": "r²SCAN", "program": "our DFT code", "energy_above_hull_meV_per_atom": 17, "magnetic_order": "none"}, "notes_on_the_results": {"notes": ["The remaining notes are on the crystal's structure and ground state.", "No moments are counted, by the atomic spheres and the net moment, but the run that gives the ground state's energy is spin-polarised, which the real crystal may not be. Its spin density's absolute value adds up to 0.09 μB per atom. Other results here may be for a state without spin."]}, "run_times": {"this_property": ["Our DFT code, r²SCAN single point with Bader charges (6 atoms, 8×8×8 k-mesh, spin-polarised): 75 s on 4 vCPUs (Intel Xeon)."]}}